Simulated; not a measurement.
{"formula": "SrGe2P2", "space_group": "P4_2mc", "property": "point defect", "of": {"defect": "P vacancy"}, "method": {"name": "HSE06 supercell at one k-point, with the atoms held where r²SCAN left them after a search in PBEsol, and corrected for its size", "program": "VASP 6.6.1, with our DFT code for the band gap and the permittivities, and pydefect 0.10.1 for the correction", "known_error": "Seven anion vacancies' levels were 0.5 eV from measured ones on average."}, "notes": ["Charges from +3 to −1 were calculated, in a supercell of 60 atoms whose images lie 10.7 Å apart. There, at one mean-value k-point, away from Γ, VASP relaxed 14 defect structures with PBEsol, and then, with r²SCAN, the best at each charge that the defect held. A relaxation stops, often at its first step in the second functional, once it is predicted to gain under 4 meV more in the first or 8 meV in the second, and that gain is counted. One that runs out of steps may have up to 50 meV left. The size correction (after Kumagai and Oba) uses a static permittivity of 17 to 21 by axis."], "caution": "Some of these results are doubtful; see the notes after them.", "structure": {"cell": {"a": 7.532, "c": 8.321}, "sites": [["Sr", "2a", 0, 0, 0], ["Sr", "2c", 0, 0.5, 0.0297], ["Ge", "4e", 0.1655, 0.5, 0.6195], ["Ge", "4e", 0.3301, 0.5, 0.3674], ["P", "8f", 0.2302, 0.2433, 0.7603]], "relaxed_in": "r²SCAN", "starting_structure": "a guess, made by putting other elements into another crystal's structure, and relaxing or resizing it with learned potentials"}, "values": {"host_band_gap_eV": 1.12, "stable_charges": [1, 0, -1], "transition_levels": [{"charges": "+1/0", "above_valence_band_eV": 0.6, "below_conduction_band_eV": 0.52}, {"charges": "0/-1", "above_valence_band_eV": 0.66, "below_conduction_band_eV": 0.47}]}, "ground_state": {"method": "r²SCAN", "program": "our DFT code", "energy_above_hull_meV_per_atom": 21, "magnetic_order": "none"}, "notes_on_the_results": {"notes": ["VASP then ran HSE06 on three of the defect's structures and on the perfect cell, with the atoms held. Those are the states that were stable in r²SCAN or might become so, and the hybrid hasn't tested any other charge. The valence-band top is the perfect cell's highest level, moved by r²SCAN's step from its k-point to the true top, and the gap of 1.1 eV is HSE06's by our DFT code.", "As the Fermi level rises through the gap, the defect's charge goes from +1 to 0, then −1. (+1/0) lies 0.60 eV above the valence-band top and 0.52 eV below the conduction-band bottom. (0/−1) lies 0.66 eV above the valence-band top and 0.47 eV below the conduction-band bottom.", "Counting from the valence-band top, the study from r²SCAN's energies, in the same gap, has (+1/0) at 0.53 eV; (0/−1) at 0.63 eV.", "At a charge of +1, its 2 nearest Ge (at first 2.31 Å away) move about 0.25 Å inwards, and two Ge have formed a bond of 2.78 Å. At a charge of 0, with one unpaired electron and 52% of the atoms' spin on three Ge, its 2 nearest Ge (at first 2.31 Å away) move about 0.3 Å inwards. At a charge of −1, its 2 nearest Ge (at first 2.31 Å away) move about 0.3 Å inwards.", "The charge 0 is stable by only 0.03 eV, which is within this method's error, so it may not be stable at all.", "The remaining notes are on the crystal's structure and ground state.", "At its size, the gap in r²SCAN is typically 20 to 40% too narrow, by our tests, and can be under half the real one."]}, "run_times": {"this_property": ["Our DFT code, r²SCAN single point (20 atoms, 3×3×3 k-mesh): 15 s on 4 vCPUs (AMD EPYC).", "Our DFT code, HSE06 single point with band energies (20 atoms, 32 k-points, bands at 2 k-points): 2.7 min on 16 vCPUs (AMD EPYC).", "Our DFT code, r²SCAN single point with band energies (20 atoms, 54 k-points, bands at 4 k-points): 21 s on 4 vCPUs (AMD EPYC).", "Our DFT code, r²SCAN DFPT Γ-point phonons, permittivity and Born charges with their ground state (20 atoms, 48 k-points, 6×6×6 k-mesh for the density and further k-points of its own for the field's response): 3.0 min on 16 vCPUs (Intel Xeon).", "pydefect, finite-size charge corrections, 15 runs: 2 to 3 s each on 4 vCPUs, summing to 34 s.", "Its runs, timed or not, include those on the perfect crystal, and the semilocal search for the defect's structures."]}}